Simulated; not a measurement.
{"formula": "MnPd4Al3", "space_group": "R-3m", "property": "magnetocrystalline anisotropy and orbital moments", "method": {"name": "r²SCAN with spin–orbit coupling, in the projected form, by second variation, summed by tetrahedra", "program": "dft", "known_error": "On 20 ferromagnetic metals in our tests, given their measured structures and orders, it had the measured easy direction for 16 and the anisotropy constant within a factor of two for 10, but another order can reverse its sign. r²SCAN has no unique form for spins that can tilt. On 60 random magnets with small cells, in the DFT code but with smearing, older PAW data and coarser k-meshes, the spin–orbit part in its multicollinear form, which we trust less, differed from the projected form's by a median of 21%, and had the other sign for 6. In the projected form, second variation came within 10% of self-consistent runs for 56 of the 58 of those that had both."}, "notes": ["The anisotropy field is 2K/M, the magnetic hardness is √(K/μ₀M²), and the bound on the energy product is for a coercivity as large as that field.", "The anisotropy is for 0 K, and includes the dipolar energy. We haven't tested the orbital moments against measurements.", "An element's sites are numbered as they come in the structure.", "The remaining notes are on the crystal's structure and ground state.", "r²SCAN can give a metal moments that are too large, or that the real one lacks, and can choose the wrong order."], "structure": {"cell": {"a": 4.334, "c": 21.242}, "sites": [["Mn", "3a", 0, 0, 0], ["Pd", "6c", 0, 0, 0.1278], ["Pd", "6c", 0, 0, 0.3782], ["Al", "3b", 0, 0, 0.5], ["Al", "6c", 0, 0, 0.2516]], "relaxed_in": "r²SCAN", "starting_structure": "a calculated one from the Alexandria database"}, "values": {"anisotropy_constant_MJ_per_m3": 0.13, "anisotropy_energy_meV_per_magnetic_atom": 0.094, "easy_axis": "c", "direction_is_clear_of_the_k_point_error": true, "anisotropy_field_T": 0.75, "magnetic_hardness_parameter": 0.92, "bound_on_the_energy_product_kJ_per_m3": 39, "spin_magnetisation_T": 0.44, "orbital_moments_μB": {"spins along c": {"Mn": 0.009, "Pd2": 0.01}, "spins along a": {"Mn": 0.011, "Pd2": 0.01}}}, "ground_state": {"method": "r²SCAN", "program": "dft", "energy_above_hull_meV_per_atom": 19, "magnetic_order": "ferromagnetic"}, "notes_on_the_results": {"notes": ["Spin–orbit coupling is added to the collinear state by second variation. In r²SCAN the spin moments within atomic spheres are Mn 4.11, Pd2 0.11 μB.", "The easy axis is c. Spins at right angles to it, along a, cost 0.094 meV per magnetic atom more, so K = 0.131 MJ/m³, to within about 0.022 from the k-points and how they are summed.", "In meV per magnetic atom, the energy along a less that along c is made of +0.158 from spin–orbit coupling in second variation with smearing, −0.015 from removing the smearing and −0.050 from the dipolar fields between the atoms (without a sample's shape). Half the change in each element's spin–orbit energy is Mn −0.043, Pd +0.197, Al −0.001. That splits what two elements cause together equally between them, and would add up to the first part if second order were exact.", "Orbital moments are means over a site's atoms, projected on orthogonalised (Löwdin) atomic orbitals, in second variation, and positive where parallel to the atom's spin.", "The dipolar part is summed over the spin density of the run without spin–orbit coupling. It leaves out each atom's field on itself, taking an atom to be all the points that lie nearest to it. With touching spheres as the atoms, it would be −0.049 meV per magnetic atom, in place of −0.050.", "In its projected form, r²SCAN sees the spin density only along the direction that is being tested, so a tilt of the spins away from that direction has no exchange field.", "The finest k-mesh has 3,136 points. The directions' energies are summed on it by tetrahedra, which have no smearing but converge more slowly with the k-mesh. The density, the spin and orbital moments and the elements' shares have a Gaussian smearing of 0.1 eV. The PAW data and the cutoff, of 528 eV, are the defaults of the DFT code."]}, "run_times": {"this_property": ["r²SCAN single point (8 atoms, 392 k-points, spin-polarised): 15 s on 4 vCPUs (Intel Xeon).", "NumPy and SciPy, dipolar sum over the spin density: 3 s on 4 vCPUs (Intel Xeon).", "r²SCAN single point with force-theorem magnetic anisotropy, continued from the converged state, 2 runs (8 atoms, 392 k-points, spin-polarised): 44 s and 2.4 min (3,136-point k-mesh for the non-self-consistent bands) on 4 vCPUs (Intel Xeon).", "Together these used 14 vCPU-minutes."]}}